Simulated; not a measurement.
{"material": "amorphous Hf₈₀Ta₁₅Zr₅ oxide", "nominal_atomic_percent": {"Hf": 26.02, "O": 67.48, "Ta": 4.88, "Zr": 1.63}, "how_its_cells_were_made": "The learned potential PET-MAD-S 1.6 cooled 6 melts of about 100 atoms (starting temperature 4000 to 4500 K) at 87 to 99 K/ps, with its pressure corrected to DFT's, to 45% of their starting temperature, and then to 300 K in a few ps. VASP, in r²SCAN+rVV10 without spin, then relaxed each glass's atoms and volume at 0 K. Springs kept the hot anions from pairing. So fast a quench leaves more disorder than a real glass has, and the composition may really crystallise or unmix.", "cell": "Number 3 of 6. One cell's values scatter about the glass's.", "atoms_in_the_cell": {"Hf": 26, "O": 66, "Ta": 4, "Zr": 2}, "structure": {"method": "A learned potential's quench, last relaxed in r²SCAN+rVV10 by our DFT code.", "cubic_cell_side_angstrom": 10.56, "positions_angstrom": {"Hf": [[4.62, 8.78, 9.24], [2.01, 0.1, 3.91], [9.4, 4.74, 0.3], [1.77, 6.77, 9.67], [3.71, 6.05, 7.03], [9.78, 10.26, 2.33], [9.65, 0.15, 5.5], [9.59, 6.28, 7.69], [2.74, 8.61, 1.52], [7.94, 8.14, 0.18], [4.7, 3.05, 7.14], [1.2, 5.43, 2.76], [6.76, 9.42, 3.19], [7.84, 1.08, 0.02], [9.42, 3.06, 7.86], [1.41, 3.32, 5.77], [2.21, 0.76, 7.34], [9.13, 6.99, 3.56], [6.78, 5.76, 8.97], [7.22, 8.14, 6.18], [5.33, 2.07, 4.24], [1.78, 3.13, 9.74], [8.87, 3.17, 4.49], [6.67, 5.24, 5.07], [0.99, 8.01, 5.84], [4.03, 8.15, 4.65]], "O": [[3.86, 10.03, 0.25], [10.43, 6.05, 9.72], [0.19, 3.84, 4.23], [5.16, 6.72, 5.75], [1.51, 3.96, 1.22], [3.93, 7.16, 2.78], [9.42, 2.02, 6.12], [3.19, 2.17, 0.53], [0.38, 9.5, 4.54], [6.01, 7.42, 9.91], [3.68, 7.44, 0.1], [3.53, 9.51, 3.18], [7.08, 3.04, 3.41], [8.82, 9.63, 9.64], [3.25, 2.0, 6.16], [4.67, 3.16, 2.42], [5.21, 4.95, 7.93], [7.38, 6.19, 6.87], [1.18, 8.81, 10.12], [6.21, 10.42, 9.73], [2.43, 4.97, 9.25], [6.04, 0.61, 3.21], [5.74, 9.16, 4.97], [2.63, 6.9, 5.49], [8.25, 7.33, 8.81], [1.65, 6.8, 1.32], [5.14, 3.91, 5.27], [7.22, 7.28, 4.29], [5.96, 8.89, 7.62], [0.53, 6.86, 4.09], [9.87, 5.48, 2.11], [0.86, 7.19, 7.69], [5.81, 1.46, 6.14], [2.54, 4.16, 3.66], [8.06, 10.02, 6.55], [9.43, 7.59, 5.99], [1.16, 9.63, 2.18], [10.37, 4.6, 6.83], [1.49, 0.91, 9.41], [2.66, 9.47, 5.71], [8.32, 1.44, 8.62], [10.32, 3.24, 9.75], [5.65, 4.77, 0.17], [9.33, 1.19, 3.71], [6.14, 5.32, 2.68], [8.41, 4.6, 8.8], [6.37, 8.17, 1.66], [9.24, 8.14, 1.79], [8.09, 3.11, 0.83], [8.59, 9.38, 3.99], [1.26, 1.55, 2.65], [0.36, 10.08, 7.47], [1.12, 1.18, 5.47], [7.85, 10.25, 1.49], [3.4, 2.38, 8.68], [4.0, 0.01, 8.28], [9.96, 0.69, 0.51], [3.33, 7.58, 8.24], [2.86, 4.37, 6.64], [7.69, 3.74, 6.08], [8.49, 5.18, 4.16], [5.92, 1.89, 0.6], [3.47, 1.51, 3.71], [7.84, 6.04, 0.4], [1.0, 2.52, 7.66], [5.77, 2.08, 8.62]], "Ta": [[4.49, 1.22, 9.96], [6.32, 3.65, 1.64], [0.12, 10.17, 9.47], [2.68, 2.74, 2.37]], "Zr": [[5.27, 6.55, 1.31], [6.59, 0.36, 7.66]]}}, "density": {"method": "The volume that VASP's r²SCAN+rVV10 gave after the learned potential's quench.", "known_error": "It was 4% from the measured density (root mean square) in 45 oxide glasses and dense films.", "g_per_cm3": 9.31}, "thermal_conductivity": {"method": "Calculated by the harmonic theory of Allen and Feldman, in r²SCAN+rVV10 without spin, by our plane-wave PAW DFT code. That relaxed the cell's atoms again at its volume, to 0.003 eV/Å, and found its force constants by perturbation theory, at 500 eV and Γ. They were interpolated to 4×4×4 wavevectors, with the long-ranged forces of the Born charges. A mode's diffusivity sums its couplings to the others by the heat flux, and we gave that sum's delta function a Gaussian's standard deviation of 1.2 meV, which is four spacings of the lower half of the modes. The modes have Bose–Einstein statistics, and the structure is frozen at every temperature. Anharmonicity, the long free paths of sound waves, any electrons' heat and a film's interfaces are left out.", "known_error": "It usually reads low, and it failed its check on films. For about 55 bulk oxide glasses at room temperature, it gave a median 0.8 of the measured value, and 0.65 to 1.1 for eight in ten. About a quarter of those were measured as diffusivities, which we multiplied by our own heat capacities. For 19 oxide and nitride films the median was 0.8 too, but that range was 0.5 to 1.6, and it predicted the changes between one laboratory's films no better than assuming none. In–Zn and In–Ga–Zn oxides read 0.45 to 0.75, and no oxide of Hf or Zr could be checked. Other temperatures are nearly unchecked, and the cold values can be much lower still, as Si₃N₄'s was at 100 K.", "cautions": ["Some of these results are doubtful; see the notes after them."], "at_300_k_w_per_m_k": 0.891, "along_x_y_and_z_at_300_k_w_per_m_k": [0.877, 0.897, 0.899], "by_temperature_w_per_m_k": {"100 K": 0.434, "150 K": 0.599, "200 K": 0.727, "250 K": 0.822, "300 K": 0.891, "400 K": 0.978, "500 K": 1.03, "600 K": 1.06}, "notes_on_the_results": {"cautions": ["In this cell, some interpolated modes away from Γ are imaginary, and are left out."]}}, "dielectric_response": {"method": "Perturbation theory in r²SCAN+rVV10 by our DFT code, on a shifted 2×2×2 mesh, with the ions' part from the harmonic modes at Γ. One soft mode can dominate that part in a cell.", "known_error": "These weren't themselves checked against measurements. In 356 oxide cells both constants were a median 2% above those of a method in VASP, whose static constant erred by about 25% against measured oxides. That one was 1.6 to 1.8 times too high for five of nine films with much La or Zr, and only 0.4 to 0.6 of the four highest measured constants, those of Nb₂O₅, SrTa₂O₆, LaLuO₃ and a bismuth borate.", "electronic_dielectric_constant": 4.56, "static_dielectric_constant": 20.2, "mean_born_charges_e": {"Hf": 5.06, "O": -2.51, "Ta": 5.94, "Zr": 4.98}}, "run_times": ["r²SCAN+rVV10 relaxation, perturbation theory with a field and Allen–Feldman sums in our DFT code (98 atoms): 749 s on 16 vCPUs (AMD EPYC)."]}